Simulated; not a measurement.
{"step": "C2H4* → CH2CH* + H*", "face": "tetragonal WSi₂(112)", "about": "Part of a network of reactions for the thermal atomic layer deposition of WSi2 on itself. The slab was cut from the crystal at rev-vdW-DF2's lattice (a = 3.226, c = 7.858 Å), and is 8.4 Å thick, with its lowest 57% of atoms held and Si outermost. In rev-vdW-DF2 it had the lowest surface energy of 19 endings of 9 low-index faces that aren't polar, each in its smallest cell, at chemical potentials midway between those of the film's equilibria with its two neighbouring solids. In rev-vdW-DF2's tests of this slab with Cl, CO and an adatom, a finer k-mesh than the energies' moved an energy of adsorption by up to 0.005 eV (0.3%), a wider cell (where the site was the same) by 0.04 eV (2.4%), and more held layers by 0.09 eV (5.5%), where the percentages are of those energies' mean size. Its outer atoms shift off their symmetric places, in patterns that lie within 0.02 eV a cell of one another. The film is taken to be this form of the crystal, though it may grow in another, or be amorphous.", "method": "Plane-wave PAW DFT in our DFT code. rev-vdW-DF2 made the structures and vibrations, from starts that learned potentials proposed, and r²SCAN+rVV10, optB88-vdW and RPBE are single points on those structures. optB88-vdW is close kin to rev-vdW-DF2, so their agreement shows little, and RPBE has no dispersion, so it binds large fragments too weakly. A star marks what is adsorbed. Each fragment is alone in its cell on a clean face, where a film that grows is crowded and rough. Energies are electronic, with no zero-point energy unless they say so. The slab is W24Si60, with its lowest 48 atoms held, in a cell of 1.24 nm² by 25 Å, with a dipole correction. Its k-mesh is 2×2 shifted for structures and 3×3 for energies, which are extrapolated from a Gaussian smearing of 0.2 eV. Each energy had a search for lower electronic states. rev-vdW-DF2's also tested for a magnet, and the other methods have spin only where it found one. Wavenumbers are with the slab held still, so by the reduced mass the stretch of a bond to one of its atoms is too low, by up to about half where that atom is much the lighter. Reactants and products are each at their lowest found, and apart, from runs that aren't among those timed here. Free molecules and solids were relaxed in rev-vdW-DF2 too, in cells and meshes of their own, and each method has one cutoff for them and the slab. Atoms count as bonded within 1.22 times the sum of their covalent radii plus 0.1 Å, and hollows of different stacking aren't told apart.", "search": "The learned potential PET-MAD began 18 scans and 40 guesses with the bonds half made, and refined the lowest, which it also tried at 24 other places. Another learned potential climbed from 32 copies of the lowest tops. DFT tried 1 of the lowest paths, and a lower one may exist. Moves between sites and conformers are taken to be faster than the step. One calculator jumped between all these structures, which is the likely cause of any warning on its trajectory's energy.", "known_errors": ["Against 15 barriers of small molecules on Ru, Rh, Ir and NiAl, derived from measurements (three are those of functionals that match molecular beams, one of them RPBE), the mean absolute error was 0.41 eV (46% of the mean size) in rev-vdW-DF2, 0.50 (55%) in r²SCAN+rVV10, 0.35 (39%) in optB88-vdW and 0.16 (18%) in RPBE. On average rev-vdW-DF2 put the 7 from the gas 0.56 eV (77%) too low, the 5 splittings on the surface 0.29 eV (31%) too low and the 3 recombinations 0.28 eV (22%) too high. In rev-vdW-DF2, 29 differences between them of over 0.2 eV (0.87 on average) were 58% off, and 86% had the right sign. So rev-vdW-DF2 missed our pass mark (0.2 eV and 25%, with differences under 50% off and 85% right in sign). RPBE met it. Trends between faces are barely tested. No measured case had a halogen, a precursor or a large ligand, or was on Mo or a silicide.", "A random 162 steps were searched again on PET-MAD alone, about three times as hard and from another seed. In rev-vdW-DF2 its top was over 0.1 eV lower (about 14% of a typical barrier) in 24, and that much higher in 11. Only 10 of the lower ones were converged saddles that lead to the products, and those were at most 0.5 eV lower.", "As a test of the program alone, VASP made r²SCAN+rVV10 single points on the same structures for 1099 steps of smaller fragments without spin. Its barriers differed from our DFT code's by a mean 0.004 eV (0.6% of their mean size), and by at most 0.03."], "outcome": "The top is a saddle that was converged on DFT's forces, with a negative curvature along its mode. DFT relaxations from its two sides gave the structures before and after it. Those could stop at 0.05 eV/Å, so either may be a shelf and no true minimum.", "top_above_the_reactants_eV": {"rev-vdW-DF2": 1.18, "r²SCAN+rVV10": 1.31, "optB88-vdW": 1.23, "RPBE": 1.32, "range": "0.14 eV, 11% of their mean size (0.13 eV without RPBE)"}, "top_above_the_free_molecule_eV": {"rev-vdW-DF2": -0.22, "r²SCAN+rVV10": -0.31, "optB88-vdW": -0.14, "RPBE": 0.54, "range": "0.85 eV, 281% of their mean size (0.17 eV without RPBE)", "signs": "differ, but only by RPBE's"}, "reaction_energy_eV": {"rev-vdW-DF2": 0.11, "r²SCAN+rVV10": 0.11, "optB88-vdW": 0.1, "RPBE": 0.17, "range": "0.07 eV, 57% of their mean size (0.01 eV without RPBE)", "signs": "agree"}, "rates": {"about": "By transition-state theory, at kT/h over the highest in free energy of the top and the two sides, with no tunnelling, diffusion or count of equivalent paths. Where two fragments meet, a constant is per site, and is to be multiplied by both coverages. The adsorbate's atoms vibrate harmonically on a rigid slab, with imaginary modes and those under 50 cm⁻¹ raised to that, which understates the entropy of what is loosely bound.", "°C": [200, 300, 400], "forward": {"rev-vdW-DF2_zero_point_change_to_the_top_eV": -0.17, "rev-vdW-DF2_prefactor_over_the_top_at_300_°C_per_s": "4.1e+12", "log10_rate_constant_per_s": {"rev-vdW-DF2": [1.8, 3.7, 5.1], "r²SCAN+rVV10": [0.4, 2.6, 4.1], "optB88-vdW": [1.3, 3.3, 4.7], "RPBE": [0.2, 2.4, 4.0], "range": [1.6, 1.3, 1.1], "range_without_RPBE": [1.4, 1.1, 1.0]}}, "backward": {"rev-vdW-DF2_zero_point_change_to_the_top_eV": -0.05, "rev-vdW-DF2_prefactor_over_the_top_at_300_°C_per_s": "8.1e+12", "log10_rate_constant_per_s": {"rev-vdW-DF2": [2.1, 4.0, 5.4], "r²SCAN+rVV10": [0.7, 2.8, 4.4], "optB88-vdW": [1.5, 3.5, 4.9], "RPBE": [1.1, 3.2, 4.7], "range": [1.4, 1.2, 1.0], "range_without_RPBE": [1.4, 1.2, 1.0]}}, "from_the_gas": {"about": "Of an ideal gas that is trapped at every collision, and then either leaves or takes this step, on 15 sites a nm².", "collisions_per_site_and_s_at_10_Pa": [15000.0, 14000.0, 13000.0], "log10_chance_per_collision": {"rev-vdW-DF2": [-1.2, -1.7, -2.0], "r²SCAN+rVV10": [-0.4, -0.9, -1.4], "optB88-vdW": [-2.1, -2.4, -2.6], "RPBE": [-9.2, -8.3, -7.7], "range": [8.8, 7.4, 6.3], "range_without_RPBE": [1.7, 1.5, 1.2]}}}, "in_rev-vdW-DF2": {"apart": {"C2H4*": "C to 1 Si (×2)", "CH2CH*": "C to 2 Si; C to 1 Si", "H*": "H to 1 Si"}, "along_the_path": {"before": {"eV_against_the_top_on_the_structures_mesh": -1.15, "parting_C1–H2_Å": 1.1, "bonded": "C to 1 Si (×2)"}, "top": {"eV_against_the_top_on_the_structures_mesh": 0.0, "parting_C1–H2_Å": 1.72, "bonded": "C to 1 Si and 1 W; H to 1 Si and 1 W; C to 1 Si"}, "after": {"eV_against_the_top_on_the_structures_mesh": -0.31, "parting_C1–H2_Å": 2.6, "bonded": "C to 1 Si and 1 W; H to 1 Si and 1 W; C to 1 Si"}}, "at_the_top": {"bonds_to_the_slab_Å": {"C1–Si(s)": [1.87], "C1–W(s)": [2.4], "H2–W(s)": [1.81], "H2–Si(s)": [1.85], "C4–Si(s)": [1.9]}, "own_bonds_Å": {"C1–H3": 1.11, "C1–C4": 1.52, "C4–H5": 1.1, "C4–H6": 1.1}, "bader_charge_e": -1.69, "bader_charges_e": {"C1": -0.92, "H2": -0.22, "H3": 0.04, "C4": -0.63, "H5": 0.02, "H6": 0.02}, "work_function_eV": {"clean": 4.63, "with_it": 4.47}, "d_band_centre_of_the_bonded_atoms_when_clean_eV": -0.31, "largest_move_of_a_slab_atom_Å": 0.69, "wavenumbers_cm-1": "655i 195 279 387 483 561 586 721 940 980 1032 1073 1187 1383 1538 2874 2924 2975", "structure_Å": "C1 0.00 0.00 0.80; H2 -1.70 -0.04 0.55; H3 -0.26 -0.87 1.43; C4 0.20 1.29 1.58; H5 -0.63 1.47 2.28; H6 1.15 1.34 2.14; W(s) -1.32 0.37 -1.17; Si(s) 1.24 -0.58 -0.47; Si(s) -3.09 -1.22 0.24; Si(s) 0.11 2.46 0.09"}}, "notes": ["No barrier was sought between the gas and its adsorbed state."], "run_times": ["a search for a fragment's poses with the learned potential PET-MAD (90 atoms): 256 s on 16 vCPUs (Intel Xeon).", "a search for a step's saddles with the learned potential PET-MAD (90 atoms): 1,400 s on 16 vCPUs (Intel Xeon).", "rev-vdW-DF2 search for a saddle and its ends in our DFT code, with the learned potential PET-MAD choosing the steps (90 atoms): 446 s on 16 vCPUs (AMD EPYC).", "rev-vdW-DF2 relaxation of a slab in our DFT code (84 atoms): 26 s on 16 vCPUs (AMD EPYC).", "rev-vdW-DF2 single point on a slab in our DFT code, with a search for lower electronic states, 3 runs (84 to 90 atoms): 16 to 1,214 s each on 16 vCPUs (AMD EPYC, Intel Xeon).", "r²SCAN+rVV10 single point on a slab in our DFT code, with a search for lower electronic states, 2 runs (84 to 90 atoms): 82 to 120 s each on 16 vCPUs (AMD EPYC).", "optB88-vdW single point on a slab in our DFT code, with a search for lower electronic states, 2 runs (84 to 90 atoms): 29 to 111 s each on 16 vCPUs (AMD EPYC, Intel Xeon).", "RPBE single point on a slab in our DFT code, with a search for lower electronic states, 2 runs (84 to 90 atoms): 19 to 74 s each on 16 vCPUs (AMD EPYC, Intel Xeon).", "searches for saddles and their ends with a learned potential, and not DFT (90 atoms): 14 s on one shared H100.", "rev-vdW-DF2 force constants of an adsorbate by finite differences in our DFT code (90 atoms): 855 s on 16 vCPUs (Intel Xeon)."]}